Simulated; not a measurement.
{"material": "amorphous Zr₀.₈Sn₀.₂O₂ on 4H-SiC", "family": "amorphous insulators on GaN and silicon carbide", "design": {"channel": "4H-SiC", "host": "Zr", "guest": "Sn", "share": 0.2, "nitrogen": 0}, "what": "band alignment of amorphous Zr₀.₈Sn₀.₂O₂ on 4H-SiC(0001)", "method": "The line-up is the mean of 10 stacks in r²SCAN, and the insulator's edges are the median of 6 vibrating cells in dielectric-dependent PBE0. All were quenched with the learned potential PET-MAD. The channel's edges are HSE06's, with spin–orbit coupling. The code is our DFT code, but for the channel's lattice and spin–orbit shift and the permittivity, which are VASP's. The interfaces are abrupt, with no interlayer. A stack has a gap if r²SCAN gives it over 0.3 eV at its one k-point. The others are averaged in, and the barriers are unsound if they are the majority. The optical permittivity is from r²SCAN in VASP.", "check_against_measurements": {"summary": "Barriers for holes were compared with 18 photoemission values from three groups, mostly of simple oxides on GaN. A change of insulator within one group's values was 0.63 eV off, against 1.03 eV for predicting no change, but among the metal oxides alone it was hardly better than predicting no change. Barriers for electrons failed the same check (1.6 eV off, no better than no change), and oxynitrides, the interface's own dipole and the other properties are unchecked.", "properties": {"barrier for holes": {"bar": "missed, with an error in a change of 0.63 eV, where 0.5 was allowed and predicting no change gives 1.03", "least_change_taken_as_resolved": "0.65 eV"}}, "failed": {"barrier for electrons": "an error in a change of 1.63 eV, against a bar of 0.50 and 1.60 for predicting no change"}}, "known_limit": "Against 12 measured cases on GaN and SiC, ten of this method's conduction edges were within about 0.8 eV, as often high as low. MgO's was about 3 eV too low, and that of an oxide of Al and Ti 1.5 eV too high. So a change in the barrier for electrons between insulators was no better than predicting none.", "caveats": ["By our own rule, a cell is partly crystallised if its cations' strongest Bragg peak is over half a perfect crystal's. Glassy ones have 0.15 to 0.4 of it, and some lie between.", "The hybrid's gaps of these glasses can miss those of real films by about 2 eV either way. Silica's is 9.9 eV against a measured 8.9 (Afanas'ev and Stesmans, 2000), and MgO's barriers on GaN are 2.3 eV for holes and 0.1 for electrons, against a measured 1.2 and 2.8 (Supardan and colleagues, 2019)."], "percent_of_stacks_with_a_gap": 30.0, "channel_gap_ev": 3.137, "values": {"electron_barrier_ev": null, "hole_barrier_ev": null, "insulator_gap_ev": 4.882, "density_g_cm3": 5.396, "optical_permittivity": 4.369}, "standard_errors_of_sampling": {"electron_barrier_ev": 0.167, "hole_barrier_ev": 0.118, "insulator_gap_ev": 0.14, "density_g_cm3": 0.064, "optical_permittivity": 0.045}, "partly_crystallised_but_counted_with_the_rest": {"stacks": "0 of 10", "cells_of_the_glass": "0 of 6"}, "definitions": "The barrier for holes is the channel's valence edge less the insulator's, and that for electrons is the insulator's conduction edge less the channel's. By our own rule, the glass's valence edge passes over one filled level for every 20 anions, which in oxides usually puts it 0.2 to 0.7 eV under the highest, and with nitrogen can put it further. Its conduction edge passes over up to as many empty levels that are spread over fewer than ten atoms.", "notes_on_the_results": {"why_null": "Most of this design's stacks have no gap, so charge can cross their interfaces and pin the line-up. The mean barriers are left null, as are those of each stack with no gap."}, "run_times": ["r²SCAN and HSE06 on the channel's crystal in our DFT code (8 atoms): 8 s on 16 vCPUs (Intel Xeon).", "melt, quench and vibrations of the glass with PET-MAD, 6 runs (105 atoms): 2,081 to 3,328 s each on 4 vCPUs (AMD EPYC).", "r²SCAN relaxation of the glass in our DFT code, 6 runs (105 atoms): 157 to 739 s each on 16 vCPUs (AMD EPYC, Intel Xeon).", "levels of the glass in our DFT code, once with HSE06 and twice with dielectric-dependent PBE0, 6 runs (105 atoms): 251 to 497 s each on 16 vCPUs (AMD EPYC, Intel Xeon).", "melt and quench of the insulator on the channel with PET-MAD, 10 runs (270 atoms): 1,268 to 1,880 s each on 16 vCPUs (AMD EPYC).", "r²SCAN relaxation of the stack in our DFT code, 10 runs (366 atoms): 175 to 508 s each on 16 vCPUs (AMD EPYC, Intel Xeon)."]}